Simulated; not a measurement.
{"formula": "Y4Rh3Cu", "space_group": "P4/mmm", "property": "Bader charges", "method": {"name": "r²SCAN, with Bader's analysis of the density", "program": "our DFT code", "known_error": "In our tests on over 100 crystals, our DFT code's and VASP's mean charges of an element differed by 0.01 e in the median, and by about 0.3 e at most, in perchlorates, where our DFT code's match a calculation with all the electrons."}, "notes": ["Sites are numbered by element in the order of the structure's list, and are given only where an element's atoms differ by 0.05 e or more.", "A Bader charge is not an oxidation state: in a salt it's usually smaller, and in an alloy it also counts how the atoms share the space.", "Our own script averages the atoms' charges, and gives any maximum of the density on a bond between two like atoms of a non-metal or metalloid to those atoms.", "Electrons between the atoms, as in an electride, count as an atom's unless the density has a maximum there."], "structure": {"cell": {"a": 4.836, "c": 6.894}, "sites": [["Y", "4i", 0, 0.5, 0.2475], ["Rh", "1a", 0, 0, 0], ["Rh", "1b", 0, 0, 0.5], ["Rh", "1c", 0.5, 0.5, 0], ["Cu", "1d", 0.5, 0.5, 0.5]], "relaxed_in": "r²SCAN", "starting_structure": "a calculated one from the Alexandria database"}, "values": {"mean_charges_e": {"Y": 1.59, "Rh": -1.74, "Cu": -1.14}, "charges_of_unlike_sites_e": {"Rh1": -1.62, "Rh2": -1.84, "Rh3": -1.77}, "mean_basin_volumes_Å3": {"Y": 15.0, "Rh": 26.5, "Cu": 21.7}}, "ground_state": {"method": "r²SCAN", "program": "our DFT code", "energy_above_hull_meV_per_atom": 21, "magnetic_order": "none"}, "run_times": {"this_property": ["Our DFT code, r²SCAN single point with Bader charges (8 atoms, 500 k-points): 21 s on 4 vCPUs (AMD EPYC)."]}}